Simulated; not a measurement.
{"formula": "SrSc2O4", "space_group": "Fd-3m", "property": "Seebeck coefficient against doping and temperature", "of": {"carriers": "holes"}, "method": {"name": "Boltzmann equation at a constant relaxation time, on r²SCAN's bands with spin–orbit coupling", "program": "The DFT code and BoltzTraP2 26.3.1", "known_error": "In our only tests with gaps over 1 eV in r²SCAN, on three oxides and TiCoSb, whose gaps reach 2.2 eV, it fell short of all 14 measured coefficients, typically by a third."}, "notes": ["BoltzTraP2 interpolated the bands from 52 k-points that symmetry leaves distinct, and misses further points near the edges by about 3 meV.", "Each mass is that of one parabolic band with as many holes and the same conductivity or Seebeck coefficient.", "While one sign of carrier conducts, the coefficient depends on how the relaxation time changes with energy, and not on its length. The second set of values has scattering in proportion to the density of states, which in doped crystals missed measurements by more, nearly always falling short, and sometimes had the wrong sign.", "Doping only moves the Fermi level in the static crystal's bands, which is crude at 10²¹ per cm³. Phonon drag and polarons are left out, and whether the crystal can be so doped or so heated isn't calculated.", "The remaining notes are on the crystal's structure and ground state.", "The gap in r²SCAN is typically 20 to 30% too narrow, by our tests."], "caution": "Some of these results are doubtful; see the notes after them.", "structure": {"origin_choice": 2, "cell": {"a": 9.255}, "sites": [["Sr", "8a", 0.125, 0.125, 0.125], ["Sc", "16d", 0.5, 0.5, 0.5], ["O", "32e", 0.2701, 0.2701, 0.2701]], "relaxed_in": "r²SCAN", "starting_structure": "a calculated one from the Materials Project"}, "values": {"net_doping_per_cm3": [1e+18, 1e+19, 1e+20, 1e+21], "seebeck_coefficient_microvolt_per_K": {"300 K": [728, 530, 334, 154], "600 K": [805, 607, 409, 213], "900 K": [841, 642, 444, 246]}, "seebeck_coefficient_with_scattering_by_density_of_states_microvolt_per_K": {"300 K": [664, 466, 272, 100], "600 K": [752, 554, 356, 164], "900 K": [800, 601, 403, 208]}, "conductivity_over_relaxation_time_1e18_per_ohm_m_s": {"300 K": [0.016, 0.16, 1.6, 15], "600 K": [0.012, 0.12, 1.2, 12], "900 K": [0.0094, 0.094, 0.94, 8.9]}, "fermi_level_below_the_valence_band_top_eV": {"300 K": [-0.15, -0.09, -0.03, 0.04], "600 K": [-0.37, -0.25, -0.13, 0.0], "900 K": [-0.61, -0.43, -0.25, -0.07]}, "conductivity_mass_in_electron_masses": {"300 K": [1.8, 1.8, 1.8, 1.9], "600 K": [2.3, 2.3, 2.3, 2.4], "900 K": [3.0, 3.0, 3.0, 3.2]}, "seebeck_mass_in_electron_masses": {"300 K": [6.2, 6.2, 6.2, 6.3], "600 K": [5.6, 5.6, 5.6, 5.4], "900 K": [4.9, 4.9, 4.9, 4.7]}, "highest_power_factor_over_relaxation_time_1e10_W_per_m_K2_s": {"300 K": 36, "600 K": 53, "900 K": 54}, "doping_at_that_power_factor_per_cm3": {"300 K": 1e+21, "600 K": 1e+21, "900 K": 1e+21}, "seebeck_coefficient_at_that_power_factor_microvolt_per_K": {"300 K": 154, "600 K": 213, "900 K": 246}, "gap_of_these_bands_eV": 4.07}, "ground_state": {"method": "r²SCAN", "program": "dft", "energy_above_hull_meV_per_atom": 63, "magnetic_order": "none"}, "notes_on_the_results": {"notes": ["The bands have a gap of 4.07 eV, against a gap of 4.07 eV without spin–orbit coupling.", "Within 0.3 eV of their top, the valence bands have maxima at X (3 valleys, shared by 2 bands), at L (4 valleys, 0.17 eV lower) and at W (6 valleys, 0.29 eV lower). Valleys with a barrier of under 15 meV between them count as one.", "The highest power factor is sought among the dopings of 10¹⁷ to 10²¹ per cm³ that give the coefficient the carriers' own sign, and leave the Fermi level within 0.5 eV of the gap. At 300, 600 and 900 K it is still rising at one of those limits.", "The remaining notes are on the crystal's structure and ground state.", "The crystal lies 63 meV per atom above another structure of this formula, one from the Materials Project in space group Pnma."]}, "run_times": {"this_property": ["r²SCAN+SOC single point with band energies, 2 runs (14 atoms, 4×4×4 k-mesh): 8 s (bands at 16 k-points) and 16 s (bands at 76 k-points) on 16 vCPUs (AMD EPYC).", "BoltzTraP2, band interpolation and Boltzmann transport (14 atoms, 15 bands, 52 irreducible k-points): 8 s on 4 vCPUs (AMD EPYC).", "BoltzTraP2, band interpolation and search for valleys (14 atoms, 15 bands, 52 irreducible k-points): 2 s on 4 vCPUs (AMD EPYC).", "Together these used 7.1 vCPU-minutes."]}}